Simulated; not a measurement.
{"step": "H in the O vacancy → the vacancy + H on a nearby anion, in a cell of charge +1", "site": "a vacancy of O", "place": "1.7 Å into the amorphous HfO₂ from interface 2, amorphous In₂O₃ over amorphous HfO₂", "stack": "amorphous HfO₂ on amorphous In₂O₃", "series": ["the reactions of one O vacancy (at O81, a vacancy of O) in a stack of amorphous HfO₂ on amorphous In₂O₃, by the reagent", "the step H in the O vacancy → the vacancy + H on a nearby anion, in a cell of charge +1, at the O vacancy of amorphous HfO₂ in a stack of amorphous HfO₂ on amorphous In₂O₃, by its depth at interface 2, amorphous In₂O₃ over amorphous HfO₂"], "model": "The clean cell has 250 atoms and is 11.0 × 11.0 Å in the plane. It repeats 14 Å of amorphous In₂O₃ and 12 Å of amorphous HfO₂, with no vacuum. The periodic stack has 14 Å of amorphous In₂O₃ and 12 Å of amorphous HfO₂, with two abrupt interfaces and no hydrogen. Both glasses were melted and quenched together, with walls to keep their cations from mixing, on the learned potential NEP89, and then annealed on the learned potential PET-MAD, while a restraint kept the layers from polarising along the normal. This one was chosen from 8 that r²SCAN relaxed, by their energies, gaps, built-in fields and odd coordinations. r²SCAN aged it by keeping whichever of 420 local disturbances lowered it without ordering the glass further, and relaxed its atoms and its period at a fixed area. It is one model of many possible local structures.", "method": "Plane-wave PAW DFT in our DFT code, with waves that fade out about a cutoff of 510 eV and end at 561, the one k-point (¼, ¼, ¼) and 0.01 eV of Gaussian smearing. A model of springs sketched routes for this step, with its possible partners and the sides from which they meet. A learned potential followed those, and proposed 4 routes. The meta-GGA r²SCAN took a single point at each one's top, and relaxed the ends of the lowest 3, with all atoms free in a fixed lattice. It ran a climbing-image nudged elastic band of five inner images on 1 of them. The values in the screened hybrid HSE06 and the double range-separated hybrid HISS are single points on r²SCAN's structures. A charge's periodic images are removed by this study's own solution of Komsa and Pasquarello's model for layered dielectrics. A band edge is the bulk's in the same functional, lined up by the potential in its layer. Every functional's start, top and end were solved with a search for lower electronic states. This is one step at one site of one model, and another mechanism can be lower. The energies have no vibrations, tunnelling or temperature.", "known_errors": "Against 10 measured activation energies of H₂'s reaction with dangling bonds and of the H's loss, with zero-point terms, HSE06 was 0.35 eV off on average (16% of their size). That missed our marks, but beat predicting no change between like cases. The others' mean misses were: HISS 0.36 eV (17%), r²SCAN 0.39 eV (18%). At the Si and Ge of a channel, its barriers counted from H₂ in the gas were on average 0.33 eV too low (21%), and its energies to free an H atom 0.48 eV too high (18%). Some of the measured barriers count from H₂ dissolved in the oxide, which could move that first error by 0.1 eV (6%) either way. Those are all in Si, SiGe, SiC or SiO₂, and no other material's, passivant's or step's energy was checked. In 162 cases drawn at random, a wider search from another seed found a top over 0.1 eV lower in r²SCAN for 11, by up to 1.05 eV (65% of its barrier). In 124 cases, VASP's r²SCAN barrier on the same structures differed by 0.01 eV on average (0.9%).", "notes": ["In r²SCAN an atom over 5 Å away moves by over 0.4 Å between the ends, so the energies may include a change in the stack itself.", "The hybrids' values are single points on r²SCAN's path.", "In r²SCAN another route's end, with the products placed otherwise, lies 0.20 eV under this one's, so the barrier from there is that much higher.", "In HSE06, HISS and r²SCAN the top has an electron in the stack's own bands, or on atoms further from the site. Its energy then may depend on this thin cell, so no barrier or reaction energy uses it.", "In HSE06, HISS and r²SCAN the end has two electrons in the stack's own bands, or on atoms further from the site. Its energy then may depend on this thin cell, so no barrier or reaction energy uses it."], "conventions": "The reaction energy is the end's less the start's. Each is this route's own local minimum, with the reactants or the products side by side, and their lowest form can lie well under it. Atoms keep their numbers in the clean stack, but for added ones and the site's own H, which follow those, and z runs across the layers. Each near atom is given in one periodic image, so a bond may cross the cell's edge. An IAO charge is an atom's charge in our DFT code's intrinsic atomic orbitals. This thin cell's gap is wider than the bulk's, so it can hold a carrier on atoms that it would leave in a thick layer.", "bonds_in_r²SCAN": {"broken": ["In37–O80", "O124–Hf169", "Hf143–O246", "Hf148–H251", "Hf160–H251", "Hf167–O246", "Hf170–O234"], "formed": ["In33–O80", "O234–H251"]}, "paths": {"r²SCAN": {"note": "These energies are of the electronic state that the band followed. With the atoms unmoved, the search for lower states lowered the top by 0.20 eV. Only the start, top and end were searched.", "distance_along_it_angstrom": [0.0, 0.75, 1.62, 2.22, 2.97, 3.57, 4.26], "uncorrected_energy_eV": [0.0, 0.26, 2.5, 1.0, 0.5, 0.42, 0.38], "lengths_angstrom": {"In33–O80": [2.94, 3.0, 2.98, 2.95, 2.91, 2.57, 2.35], "In37–O80": [2.35, 2.34, 2.36, 2.39, 2.43, 2.69, 2.91], "In42–H251": [2.9, 2.58, 2.33, 2.4, 2.5, 2.48, 2.44], "O124–Hf169": [2.75, 2.64, 2.67, 2.77, 2.96, 3.04, 3.07], "Hf143–O246": [2.27, 2.26, 2.28, 2.54, 2.95, 3.19, 3.38], "Hf148–H251": [2.38, 2.89, 3.63, 4.06, 4.39, 4.44, 4.47], "Hf160–H251": [2.0, 2.0, 2.4, 2.68, 2.87, 2.96, 3.03], "Hf167–O246": [2.54, 2.57, 2.63, 2.81, 3.11, 3.24, 3.33], "Hf170–O234": [2.08, 2.09, 2.2, 2.27, 2.34, 2.39, 2.41], "Hf170–H251": [2.11, 2.09, 2.14, 2.38, 2.39, 2.35, 2.34], "O234–H251": [2.62, 2.3, 1.29, 0.97, 0.99, 1.0, 1.0]}}}, "hydrogen's_vibrations_in_r²SCAN": {"moving_atoms_with_all_others_held": ["H251"], "harmonic_modes_per_cm": {"start": [903, 1131, 1401], "top": ["1503i", 976, 1173], "end": [964, 1170, 2829]}, "zero_point_energy_to_add_eV": {"barrier": {"H": -0.08, "D": -0.056}, "reverse_barrier": {"H": -0.174, "D": -0.123}, "reaction_energy": {"H": 0.095, "D": 0.067}}}, "electrons_in_HSE06": {"gap of amorphous In₂O₃, eV": 2.04, "start": {"iao_charges": {"H251": -0.28, "Hf160": 1.46, "Hf170": 1.52, "Hf148": 1.47, "In42": 1.21, "O234": -0.78}}, "top": {"iao_charges": {"H251": 0.1, "Hf160": 1.43, "Hf170": 1.5, "Hf148": 1.48, "In42": 1.2, "O234": -0.73}, "hirshfeld_spins": {"Hf160": 0.21, "O234": 0.21, "H251": 0.17, "Hf170": 0.11}}, "end": {"iao_charges": {"H251": 0.36, "Hf160": 1.51, "Hf170": 1.58, "Hf148": 1.5, "In42": 1.2, "O234": -0.77}}}, "ends_in_r²SCAN": {"start": [{"atom": "H251", "bonds_angstrom": {"Hf160": 2.003, "Hf170": 2.109, "Hf148": 2.381}, "bond_angles_degrees": [95.7, 106.0, 108.4]}, {"atom": "Hf160", "bonds_angstrom": {"H251": 2.003, "O196": 2.017, "O246": 2.076, "O249": 2.113, "O214": 2.134, "O198": 2.206, "O199": 2.371}}, {"atom": "Hf170", "bonds_angstrom": {"O242": 2.054, "O234": 2.078, "H251": 2.109, "O236": 2.118, "O227": 2.134, "O246": 2.216, "O205": 2.235}}, {"atom": "Hf148", "bonds_angstrom": {"O179": 2.017, "O103": 2.062, "O214": 2.07, "O227": 2.079, "O199": 2.16, "O105": 2.195, "H251": 2.381}}, {"atom": "In42", "bonds_angstrom": {"O234": 2.093, "O92": 2.147, "O248": 2.164, "O94": 2.242, "O189": 2.25, "O209": 2.278}}, {"atom": "O234", "bonds_angstrom": {"Hf170": 2.078, "Hf167": 2.084, "In42": 2.093}, "bond_angles_degrees": [103.7, 116.2, 133.9]}], "end": [{"atom": "H251", "bonds_angstrom": {"O234": 1.005}}, {"atom": "Hf160", "bonds_angstrom": {"O246": 1.922, "O196": 2.02, "O249": 2.065, "O198": 2.139, "O214": 2.172, "O199": 2.19}}, {"atom": "Hf170", "bonds_angstrom": {"O242": 1.984, "O236": 2.005, "O246": 2.011, "O227": 2.079, "O205": 2.182}}, {"atom": "Hf148", "bonds_angstrom": {"O179": 2.001, "O103": 2.037, "O214": 2.05, "O105": 2.104, "O227": 2.11, "O199": 2.197}}, {"atom": "In42", "bonds_angstrom": {"O92": 2.12, "O234": 2.148, "O248": 2.162, "O209": 2.195, "O189": 2.223, "O94": 2.225}}, {"atom": "O234", "bonds_angstrom": {"H251": 1.005, "In42": 2.148, "Hf167": 2.211}, "bond_angles_degrees": [91.2, 94.3, 141.1]}]}, "near_atoms_in_r²SCAN_angstrom": {"start": {"H251": [0.91, -0.58, -0.51], "O234": [-0.37, 1.36, 0.72], "O246": [-0.81, 0.6, -1.72], "Hf170": [1.01, 1.51, -0.83], "In42": [0.07, -0.04, 2.22], "Hf160": [-0.24, -1.38, -1.93], "O248": [-1.71, -1.21, 1.86], "O196": [-1.73, -2.18, -0.84], "O189": [2.15, 0.73, 1.85], "O227": [2.92, 0.56, -0.84], "Hf167": [-2.14, 2.07, -0.13], "O199": [1.37, -2.9, -1.07], "O94": [1.05, -2.05, 2.3], "O244": [-3.26, 0.45, -0.94], "O205": [-0.46, 3.18, -0.99], "In6": [-3.19, -1.13, 0.41], "O214": [1.65, -1.06, -2.88], "Hf148": [2.96, -1.47, -1.33], "O242": [1.89, 3.15, 0.03], "O100": [-3.1, 1.42, 1.69], "O92": [-0.06, 1.67, 3.51], "O179": [3.34, -1.86, 0.61], "O236": [1.21, 2.29, -2.79], "In36": [-0.87, -2.92, 2.69], "Hf143": [-2.66, 0.73, -3.03], "O241": [-1.69, 3.7, 1.38], "O209": [-0.56, -0.84, 4.25], "Hf154": [0.17, 4.39, 0.64], "In33": [2.64, 2.55, 2.79], "O124": [-1.06, 1.62, -4.2], "Hf169": [-2.68, 2.84, -6.07], "O80": [4.0, 4.45, 4.59], "In37": [4.73, -4.76, 5.92]}, "top, those over 0.1 Å from the start": {"H251": [0.0, 0.0, 0.0], "O234": [-0.38, 1.07, 0.61], "O246": [-0.74, 0.67, -1.86], "Hf170": [1.04, 1.6, -0.98], "In42": [0.14, -0.11, 2.32], "O227": [2.81, 0.5, -0.9], "In6": [-3.15, -1.04, 0.51], "O100": [-3.14, 1.31, 1.59], "O236": [1.21, 2.38, -2.87]}, "end, those over 0.1 Å from the start": {"H251": [-0.53, 0.52, 0.09], "O234": [-0.45, 1.27, 0.75], "O246": [0.03, 0.12, -1.25], "Hf170": [1.24, 1.69, -0.92], "In42": [0.16, -0.01, 2.37], "Hf160": [-0.17, -1.63, -2.02], "O248": [-1.55, -1.18, 1.76], "O196": [-1.69, -2.3, -0.88], "O189": [2.14, 0.84, 1.82], "O227": [2.88, 0.42, -0.85], "Hf167": [-2.25, 2.26, -0.08], "O244": [-2.82, 0.42, -1.0], "O205": [-0.44, 3.09, -0.99], "In6": [-3.07, -1.14, 0.4], "O214": [1.77, -1.18, -2.88], "Hf148": [3.12, -1.6, -1.39], "O242": [1.93, 3.26, 0.07], "O236": [1.3, 2.36, -2.81], "In33": [2.66, 2.61, 2.97], "O124": [-1.01, 1.53, -3.98], "Hf169": [-2.74, 2.84, -6.15], "O80": [3.81, 4.17, 4.3], "In37": [4.74, -4.64, 5.99]}}, "run_times": ["r²SCAN relaxation in our DFT code (250 atoms): 114 s on 16 vCPUs (AMD EPYC).", "r²SCAN single point with a search for lower states in our DFT code, 4 runs (250 atoms): 163 to 596 s each on 32 vCPUs (AMD EPYC, Intel Xeon).", "sketches of the reaction's routes from a model of springs: 4 s on 2 vCPUs (AMD EPYC).", "searches for saddles and their ends with a learned potential, and not DFT (250 atoms): 25 s on one shared H100.", "r²SCAN single point in our DFT code, 4 runs (250 atoms): 116 to 158 s each on 16 vCPUs (AMD EPYC, Intel Xeon).", "r²SCAN relaxation of a reaction's end in our DFT code, 6 runs (250 atoms): 139 to 339 s each on 16 vCPUs (AMD EPYC, Intel Xeon).", "r²SCAN elastic band in our DFT code (250 atoms): 943 s on 32 vCPUs (AMD EPYC).", "HSE06 single point with a search for lower states in our DFT code, 4 runs (250 atoms): 57 to 83 s each on one H200.", "HISS single point with a search for lower states in our DFT code, 4 runs (250 atoms): 82 to 115 s each on one H200.", "r²SCAN displacements of hydrogen in our DFT code, 3 runs (250 atoms): 252 to 626 s each on 16 vCPUs (AMD EPYC, Intel Xeon)."]}